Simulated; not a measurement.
{"formula": "Mg2MoO4(SeO3)", "space_group": "P2_1", "property": "refractive index and optical absorption", "method": {"name": "r²SCAN by independent particles, moved to HSE06's gap, without excitons, local fields, phonons or spin–orbit coupling", "program": "dft", "known_error": "In our tests on 54 crystals with direct gaps over 1.2 eV, it missed the refractive index measured below the gap by 3% on average, while Abbe numbers were about a quarter too high, and absorption near the edge was often only half the measured."}, "notes": ["The onsets share the error of HSE06's gap. In our tests on 35 oxides of early transition metals to which it gave over 4 eV, HSE06's gap was always wider than the measured one, mostly an edge of absorption, by 1.0 eV on average.", "Coordinates of k are in the reciprocal axes of the conventional cell.", "The remaining notes are on the crystal's structure and ground state.", "In a wide-gap oxide of Ti, V, Nb, Ta, Mo or W, the gap in r²SCAN is typically 0 to 15% below the measured edge of absorption, by our tests."], "structure": {"cell": {"a": 5.259, "b": 8.415, "c": 6.943, "beta": 97.98}, "sites": [["Mg", "2a", 0.0386, 0, 0.2677], ["Mg", "2a", 0.4356, 0.8242, 0.0109], ["Mo", "2a", 0.4168, 0.3283, 0.4861], ["Se", "2a", 0.0391, 0.1293, 0.8781], ["O", "2a", 0.1604, 0.6592, 0.949], ["O", "2a", 0.1888, 0.3107, 0.8736], ["O", "2a", 0.1999, 0.4781, 0.5301], ["O", "2a", 0.254, 0.1461, 0.4573], ["O", "2a", 0.2651, 0.0346, 0.0375], ["O", "2a", 0.3276, 0.8202, 0.3106], ["O", "2a", 0.4693, 0.8696, 0.7339]], "relaxed_in": "r²SCAN", "starting_structure": "a guess, made by putting other elements into another crystal's structure, and relaxing or resizing it with learned potentials"}, "values": {"refractive_index_at_long_wavelengths": 1.85, "electronic_permittivity": 3.41, "refractive_index_at_589_nm": 1.88, "refractive_index_at_589_nm_by_polarisation": {"at 44° from c": 1.86, "along b": 1.89, "at 36° from a": 1.9}, "birefringence_at_long_wavelengths": 0.031, "birefringence_at_589_nm": 0.032, "abbe_number": 33, "onset_of_direct_absorption_at_1_per_μm_eV": 5.36, "onset_above_band_gap_eV": 0.03, "onset_of_direct_absorption_at_10_per_μm_eV": 5.49, "direct_absorption_at_589_nm_per_μm": 0, "efficiency_of_an_ideal_solar_cell_0.5_μm_thick_by_direct_absorption_percent": 0.0}, "ground_state": {"method": "r²SCAN", "program": "dft", "energy_above_hull_meV_per_atom": 5, "magnetic_order": "none"}, "notes_on_the_results": {"notes": ["Every transition is moved up by 1.00 eV, which makes the least direct gap 5.36 eV, as in HSE06. The band gap in HSE06 is 5.33 eV, and without phonons nothing is absorbed between the two.", "The transition across r²SCAN's least direct gap, at the zone-boundary point k = (0.5, 0, −0.5), is weak: its Kane energy 2|p|²/m is 0.83 eV, as a mean over polarisations. The first transition at that point whose mean Kane energy is 1 eV or more lies 1.69 eV higher.", "Some polarisation reaches 1 per μm at 5.36 eV, and at 5.48 eV all of them do, a spread of 0.12 eV. The first polarisation lies at 21° from a and the last along b, 90° apart.", "Up to 12 eV, the mean ε₂, smoothed, has peaks of 4.2 at 6.2 eV, 4.2 at 9.1 eV and 4.1 at 9.7 eV."]}, "run_times": {"this_property": ["HSE06 single point with band energies (22 atoms, 20 k-points, bands at 6 k-points): 43 s on 16 vCPUs (AMD EPYC).", "r²SCAN single point with independent-particle optics, 2 runs (22 atoms, 60 k-points): 42 s (1 k-point for the optics, 48 empty bands) and 9.7 min (76 empty bands) on 4 vCPUs (AMD EPYC).", "Together these used 53 vCPU-minutes."]}}